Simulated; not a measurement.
{"property": "core-level binding energies and their shifts (XPS)", "surface": "bare cubic TaN(100), distorted", "species": "BF3 (boron trifluoride), adsorbed whole. 2 of its F are each bonded to 1 Ta of the surface; its B is bonded to 1 N of the surface.", "series": ["Core levels after adsorption of compounds of B on bare cubic TaN(100), distorted, changing the ligands", "Core levels after adsorption of the compounds MF3 on bare cubic TaN(100), distorted, changing the central atom M"], "slab": "The slab was cut from the bulk crystal, with 3 atomic layers. The lowest is held at the bulk's places. The best arrangements from annealing with the learned potential PET-MAD-S were at most 0.01 eV lower in DFT. Here its cell has 48 Ta, 48 N, B and 3 F in all, on 1.54 nm², which makes 0.65 of the added species per nm². Real cubic TaN has vacancies. This perfect, thin slab distorts, which lifts one top N in four and lowers the energy by about 0.17 eV for each top Ta. That pattern is this cell's, not a measured one, and an adsorbate can change it. The clean face is metastable, as a rearranged form of a slab of 64 atoms lies about 0.9 eV lower in r²SCAN+rVV10.", "definition": "A binding energy is the energy that takes one electron out of that atom's core shell, with the other electrons relaxed and the nuclei held, as in the main line of an X-ray photoelectron spectrum (XPS). It counts from the Fermi level. For a shift from a gas, the clean face's work function is added. A shift is this line less the other, so that a positive one is a higher binding energy. Its initial-state part is the change in the depth of the shell's Kohn–Sham level without a hole, and its final-state part is the rest, which is negative where the hole is better screened. Satellites, multiplets and vibrations are left out.", "method": "Plane-wave PAW DFT in VASP 6.6.1, in r²SCAN, RPBE and PBEsol, all on that one structure, with a cutoff of 450 eV, real-space projectors, Gaussian smearing of 0.15 eV, a Γ-centred 3×3 mesh, and the Coulomb kernel cut off across the vacuum. The PAW files are Ta_pv, N_GW, B and F. Each energy is the difference of two self-consistent total energies, with and without the hole (ΔSCF). The hole is spherical and has no spin, and the rest of the core is frozen. The runs have no spin. The electron goes to the Fermi level. Our own classical correction, for a charge and its mirror image with the calculated dipole, takes out the repulsion of the hole's periodic images. Charges are Bader's, from critic2, and count the hole's own. They're only a rough guide to a shift, since a hole makes its atom's basin swell, and the border between two atoms of one element moves easily. So a species' gain of Bader electrons overstates what the hole draws from the slab, most of all where its atom is bonded to the surface. A bond here is a distance within about 0.4 Å of the sum of two covalent radii.", "scale": "The calculation gives only differences, so each functional is made to match one measured line of each element, which no shift depends on: B 1s at 199.98 eV in BCl3 gas (as given by Beach, 1985); F 1s at 694.31 eV in HF gas (as given by Beach, 1985); Ta 4f7/2 at 21.6 eV from the Fermi level in tantalum (as given by the X-Ray Data Booklet); N 1s at 405.52 eV in NH3 gas (as given by Jana and Herbert, 2023).", "known_errors": "Our lab check was on faces of metals, clean and with atoms or small molecules. r²SCAN missed 19 measured shifts of the substrate's own top atoms by 0.07 eV on average, or 20% of their mean size (RPBE by 0.06 eV and PBEsol by 0.06 eV), and by 0.1 at most, and had the right sign in 15 of the 15 of 0.2 eV or more. It missed 34 binding energies by 0.20 eV on average, or 0.05% (RPBE by 0.26 eV and PBEsol by 0.27 eV), and by 0.7 at most. In a change of those from one species or surface to another it missed by 0.29 eV, or 23% of the changes' mean size. That met our own marks. It had no case like this one, with such a species on this sort of substrate, so these values' errors may be larger. The scale of Ta is set in a metallic crystal, and carries over to other materials less well. On such scales r²SCAN's binding energies of gases were off from measurements by -0.1 to +0.1 eV for Sn, -1.2 to -0.3 eV for Ti, -1.1 to -0.3 eV for Cr, +0.3 to +0.4 eV for Fe and +0.2 to +0.9 eV for Co (at most 0.3%), and no other element was tested. A distance between such a line and another element's has that error too, and shifts between like compounds should be surer. On the molecules by which we chose the PAW files, r²SCAN's shifts differed on average from those of all-electron PySCF, whose whole core relaxes, by 0.10 eV for B (3%; 5 molecules; 0.12 eV in the final-state part alone), 0.03 eV for F (3%; 8 molecules; 0.01 eV in the final-state part alone), 0.19 eV for Ta (6%; 3 molecules; 0.07 eV in the final-state part alone) and 0.04 eV for N (1%; 8 molecules; 0.02 eV in the final-state part alone). In tests on Al, Cu or Ru, a line moved by 0.02 eV on average and 0.07 at most with the holes twice as far apart, at the same coverage (6 holes, in PBEsol); by 0.01 eV on average and 0.02 at most with a finer k-mesh (6 holes, in PBEsol); by 0.04 eV on average and 0.14 at most with a cutoff of 600 eV and exact projectors (6 holes, in r²SCAN). At the top of a tall species the holes' distance moved one by 0.11 eV. No thicker slab of a metal was tested. No shift of a surface species from a free molecule was checked against measurements, and such a one also has the error of the face's vacuum level. The lines are for this coverage, and include the field of the species in the other cells. In three PBEsol tests outside metals, a quarter of the coverage moved a line by 0.14 to 0.37 eV, or 14 to 27% of the species' change to the vacuum level. A line also depends on its structure: bonds 0.02 Å shorter moved one molecule's Hf 4f by 0.22 eV.", "substrate": {"about": "Its own lines are of a hole in a supercell of 128 atoms of the bulk crystal, at the slab's calculated lattice. The scales' crystals have lattices of their own, so even a pure metal's line can differ a little from the one that sets its scale.", "doubt": "Ta's levels in the clean slab's middle lie 0.8 eV higher than the bulk's, from the Fermi level in r²SCAN. So the slab is probably too thin, or too distorted, and its lines and shifts may be off by as much.", "binding_energy_eV": {"Ta 4f7/2": {"r²SCAN": 24.02, "RPBE": 23.92, "PBEsol": 23.89}, "N 1s": {"r²SCAN": 398.42, "RPBE": 398.45, "PBEsol": 398.64}}, "clean_face's_work_function_eV": {"r²SCAN": 3.28, "RPBE": 3.18, "PBEsol": 3.49}, "work_function_with_the_species_in_r²SCAN_eV": 3.75}, "lines": [{"line": "B 1s", "atom": "B1", "which_is": "B in BF3, bonded to 3 F, and to N of the surface", "atoms_like_it_with_itself": 1, "bond_lengths_ang": {"F": [1.34, 1.49, 1.49], "surface N": [1.5]}, "height_over_the_clean_face's_outermost_heavy_atom_ang": 1.6, "binding_energy_eV": {"r²SCAN": 194.34, "RPBE": 194.41, "PBEsol": 194.21}, "shifts": [{"from": "free BF3's B bonded to 3 F", "eV": {"r²SCAN": -5.3, "RPBE": -5.18, "PBEsol": -5.05}, "initial-state_part_in_r²SCAN_eV": -1.43, "final-state_part_in_r²SCAN_eV": -3.87}], "in_r²SCAN": {"bader_charge_without_and_with_the_hole_e": [2.4, 1.91], "species'_gain_of_bader_electrons_with_the_hole": 0.93, "correction_for_the_hole's_images_already_included_eV": -0.02}}, {"line": "F 1s", "atom": "F2", "which_is": "F in BF3, bonded to B, and to Ta of the surface", "atoms_like_it_with_itself": 2, "bond_lengths_ang": {"B": [1.49], "surface Ta": [2.22]}, "height_over_the_clean_face's_outermost_heavy_atom_ang": 1.6, "binding_energy_eV": {"r²SCAN": 687.05, "RPBE": 686.91, "PBEsol": 686.94}, "shifts": [{"from": "free BF3's F bonded to B", "eV": {"r²SCAN": -4.48, "RPBE": -4.53, "PBEsol": -4.36}, "initial-state_part_in_r²SCAN_eV": -1.04, "final-state_part_in_r²SCAN_eV": -3.44}], "in_r²SCAN": {"bader_charge_without_and_with_the_hole_e": [-0.82, -0.06], "species'_gain_of_bader_electrons_with_the_hole": 0.27, "correction_for_the_hole's_images_already_included_eV": -0.03}}, {"line": "F 1s", "atom": "F3", "which_is": "F in BF3, bonded to B", "atoms_like_it_with_itself": 1, "bond_lengths_ang": {"B": [1.34]}, "height_over_the_clean_face's_outermost_heavy_atom_ang": 2.8, "binding_energy_eV": {"r²SCAN": 687.19, "RPBE": 687.1, "PBEsol": 687.05}, "shifts": [{"from": "free BF3's F bonded to B", "eV": {"r²SCAN": -4.34, "RPBE": -4.34, "PBEsol": -4.24}, "initial-state_part_in_r²SCAN_eV": -1.9, "final-state_part_in_r²SCAN_eV": -2.44}], "in_r²SCAN": {"bader_charge_without_and_with_the_hole_e": [-0.84, -0.04], "species'_gain_of_bader_electrons_with_the_hole": 0.27, "correction_for_the_hole's_images_already_included_eV": -0.09}}, {"line": "Ta 4f7/2", "atom": "Ta4", "which_is": "surface Ta bonded to 5 N, and to F of the species", "atoms_like_it_with_itself": 2, "bond_lengths_ang": {"N": [2.19, 2.23, 2.26, 2.28, 2.34], "species F": [2.22]}, "height_over_the_clean_face's_outermost_heavy_atom_ang": -0.6, "binding_energy_eV": {"r²SCAN": 23.96, "RPBE": 23.83, "PBEsol": 23.8}, "shifts": [{"from": "the substrate's own line", "eV": {"r²SCAN": -0.07, "RPBE": -0.09, "PBEsol": -0.09}, "initial-state_part_in_r²SCAN_eV": -0.19, "final-state_part_in_r²SCAN_eV": 0.12}], "in_r²SCAN": {"bader_charge_without_and_with_the_hole_e": [1.77, 1.28], "correction_for_the_hole's_images_already_included_eV": 0.0}}, {"line": "N 1s", "atom": "N5", "which_is": "surface N bonded to 4 Ta, and to B of the species", "atoms_like_it_with_itself": 1, "bond_lengths_ang": {"Ta": [2.2, 2.2, 2.34, 2.34], "species B": [1.5]}, "height_over_the_clean_face's_outermost_heavy_atom_ang": 0.3, "binding_energy_eV": {"r²SCAN": 397.79, "RPBE": 397.85, "PBEsol": 398.02}, "shifts": [{"from": "the substrate's own line", "eV": {"r²SCAN": -0.64, "RPBE": -0.6, "PBEsol": -0.61}, "initial-state_part_in_r²SCAN_eV": -1.02, "final-state_part_in_r²SCAN_eV": 0.38}], "in_r²SCAN": {"bader_charge_without_and_with_the_hole_e": [-1.84, -1.52], "correction_for_the_hole's_images_already_included_eV": 0.0}}], "agreement_of_the_functionals": {"shifts_whose_sign_they_agree_on": 4, "shifts_whose_sign_they_disagree_on": 0, "other_shifts_within_0.1_eV_of_zero_in_one_or_more": 1, "their_mean_span": "0.11 eV, or 4% of the shifts' mean size"}, "clean_face's_top_atoms'_binding_energies_in_r²SCAN_eV": ["N bonded to 5 Ta, 0.0 Å deep: 397.65", "Ta bonded to 5 N, 0.7 Å deep: 23.85", "N bonded to 5 Ta, 0.6 Å deep: 397.33"], "structure": {"about": "In Å, with z along the outward normal. The atoms with lines are numbered, and the rest of the species and the slab's nearest atoms follow.", "cell_ang": [[12.409, 0.0, 0.0], [0.0, 12.409, 0.0], [0.0, 0.0, 18.0]], "atoms": ["B1 0.00 0.00 0.00", "F2 0.91 1.18 -0.05", "F3 -0.69 0.00 1.15", "Ta4 0.87 -1.50 -2.25", "N5 -0.68 0.00 -1.34", "F 0.91 -1.18 -0.05", "N 1.04 -1.40 -4.43", "Ta -2.02 1.47 -2.27", "Ta -2.02 -1.47 -2.27", "Ta 0.87 1.50 -2.25", "N -0.64 -3.10 -1.89", "N 2.56 0.00 -2.18", "N 2.51 -3.09 -2.20", "Ta -0.44 -3.09 -4.27", "Ta -0.61 0.00 -4.30", "Ta 2.37 -3.13 -4.37", "Ta 0.89 -4.58 -2.31", "N -0.64 3.10 -1.89", "N -3.66 0.00 -2.12", "Ta 2.72 0.00 -4.41", "N 2.51 3.09 -2.20", "Ta 4.21 -1.45 -2.29"]}, "run_times": ["the ground state of a slab in VASP, in PBEsol and then RPBE and then r²SCAN (100 atoms): 2,494 s on 16 vCPUs (AMD EPYC).", "a core hole of a slab in VASP, in PBEsol and then RPBE and then r²SCAN, 5 runs (100 atoms): 1,422 to 3,562 s each on 16 vCPUs (AMD EPYC, Intel Xeon)."]}